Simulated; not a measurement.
{"formula": "La12Co6Ni", "space_group": "Im-3", "property": "Bader charges", "method": {"name": "r²SCAN, with Bader's analysis of the density", "program": "our DFT code", "known_error": "In our tests on over 100 crystals, our DFT code's and VASP's mean charges of an element differed by 0.01 e in the median, and by about 0.3 e at most, in perchlorates, where our DFT code's match a calculation with all the electrons."}, "notes": ["A Bader charge is not an oxidation state: in a salt it's usually smaller, and in an alloy it also counts how the atoms share the space.", "Our own script averages the atoms' charges, and gives any maximum of the density on a bond between two like atoms of a non-metal or metalloid to those atoms.", "Electrons between the atoms, as in an electride, count as an atom's unless the density has a maximum there.", "The remaining notes are on the crystal's structure and ground state.", "r²SCAN puts the magnetic metals Cr, Fe and Co too low in energy beside many of their compounds, so one that has been made can seem unstable, most of all where that element is among its competing phases.", "r²SCAN can give a metal moments that are too large, or that the real one lacks, and can choose the wrong order."], "caution": "The crystal's structure or ground state is in some doubt; see the notes after the results.", "structure": {"cell": {"a": 10.051}, "sites": [["La", "24g", 0, 0.1893, 0.3047], ["Co", "12e", 0.1135, 0, 0.5], ["Ni", "2a", 0, 0, 0]], "relaxed_in": "r²SCAN", "starting_structure": "a guess, made by putting other elements into a known structure and scaling its cell"}, "values": {"mean_charges_e": {"La": 0.82, "Co": -1.28, "Ni": -1.6}, "mean_basin_volumes_Å3": {"La": 27.9, "Co": 21.8, "Ni": 36.0}, "electrons_outside_the_atoms_per_formula_unit": 0.55}, "ground_state": {"method": "r²SCAN", "program": "our DFT code", "energy_above_hull_meV_per_atom": 130, "magnetic_order": "ferrimagnetic", "kind_of_order_is_decided_in_this_method": false}, "notes_on_the_results": {"notes": ["The density has maxima away from the nuclei, whose 0.55 electrons per formula unit belong to no atom.", "The remaining notes are on the crystal's structure and ground state.", "The magnetic order is undecided, since the lowest states are too close to rank with confidence.", "A non-collinear magnetic order, of which none was calculated, is likely to be lower."]}, "run_times": {"this_property": ["Our DFT code, r²SCAN single point with Bader charges (19 atoms, 6×6×6 k-mesh, spin-polarised): 3.9 min on 16 vCPUs (Intel Xeon)."]}}